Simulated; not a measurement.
{"formula": "P2Te", "space_group": "C2/m", "property": "band gap", "method": {"name": "HSE06, without phonons or spin–orbit coupling, but for the values that name the coupling", "program": "dft", "known_error": "In our tests HSE06 closed several narrow gaps, of up to 0.3 eV, and an optical one of 0.75 eV. A zero can also be false where the real crystal has a lower symmetry."}, "notes": ["The calculation keeps the crystal's symmetry, so it could miss a gap that needs orbitals or charges to order, or atoms to pair."], "values": {"band_gap_eV": 0.0, "band_gap_with_spin_orbit_eV": 0.0}, "structure": {"cell": {"a": 11.075, "b": 3.217, "c": 9.681, "beta": 123.74}, "sites": [["P", "4i", 0.1202, 0, 0.0564], ["P", "4i", 0.3026, 0, 0.7573], ["Te", "4i", 0.474, 0, 0.6624]], "relaxed_in": "r²SCAN+rVV10", "starting_structure": "a calculated one from the Alexandria database"}, "ground_state": {"method": "r²SCAN+rVV10", "program": "dft", "energy_above_hull_meV_per_atom": 95, "band_gap_eV": 0.0, "band_gap_with_spin_orbit_eV": 0.0, "magnetic_order": "none"}, "notes_on_the_results": {"notes": ["When HSE06 is made self-consistent with spin–orbit coupling, there is still no gap."]}, "run_times": {"this_property": ["HSE06 single point with band energies (6 atoms, 108 k-points, bands at 11 k-points): 92 s on 16 vCPUs (AMD EPYC).", "r²SCAN+SOC single point with band energies (6 atoms, 180 k-points, with a search for the band edges over many further k-points): 14 s on 16 vCPUs (AMD EPYC).", "HSE06+SOC single point with band energies (6 atoms, 108 k-points, bands at 4 k-points): 99 s on 16 vCPUs (AMD EPYC).", "r²SCAN single point, 2 runs (6 atoms): 7 s (81 k-points) and 17 s (625 k-points) on 4 vCPUs (AMD EPYC).", "r²SCAN single point with band energies (6 atoms, 320 k-points, bands at 424 k-points): 9 s on 16 vCPUs (AMD EPYC).", "Together these used 59 vCPU-minutes."]}}